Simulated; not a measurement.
{"formula": "RaFe2OS2", "space_group": "Pmmn", "property": "effective masses", "method": {"name": "r²SCAN without spin–orbit coupling or phonons, as the bare bands' conductivity masses, averaged over each edge's carriers at 300 K", "program": "The DFT code and BoltzTraP2 26.3.1"}, "notes": ["A carrier's mass is the harmonic mean over directions.", "The distance to the next band is the least at one k-point, among the states within 0.1 eV of the edge.", "Spin–orbit coupling on its heavy atoms can change the masses markedly.", "The moments are held in their order, which a real crystal may have lost at 300 K. Another order, even of nearly the same energy, can halve or double a heavy mass.", "Coordinates of k are in the reciprocal axes of the conventional cell.", "The remaining notes are on the crystal's structure and ground state.", "Nearly all the compounds of Ra from which the hull is built are copies of like elements' compounds, so a missing competing phase is likelier than usual.", "r²SCAN can choose the wrong magnetic order, or give one to a crystal that really has none.", "r²SCAN puts the magnetic metals Cr, Fe and Co too low in energy beside many of their compounds, so this crystal's energy above the hull may be too high."], "caution": "Some of these results are doubtful; see the notes after them.", "values": {"electron_mass_mₑ": 6.0, "electron_masses_by_direction_mₑ": {"along c": 5.3, "along b": 5.3, "along a": 7.8}, "electron_density_of_states_mass_mₑ": 8.1, "effective_density_of_conduction_states_at_300_K_per_cm3": 5.8e+20, "conduction_bottom_at": "near k = (0.29, 0, 0)", "distance_to_the_next_conduction_band_of_its_spin_eV": 0.0, "hole_mass_mₑ": 12, "hole_masses_by_direction_mₑ": {"along a": 6.9, "along b": 20, "along c": 21}, "hole_density_of_states_mass_mₑ": 15, "effective_density_of_valence_states_at_300_K_per_cm3": 1.4e+21, "valence_top_at": "Γ", "distance_to_the_next_valence_band_of_its_spin_eV": 0.0}, "structure": {"origin_choice": 2, "cell": {"a": 4.057, "b": 9.608, "c": 6.614}, "sites": [["Ra", "2a", 0.25, 0.25, 0.0339], ["Fe", "4e", 0.25, 0.5848, 0.3875], ["O", "2b", 0.25, 0.75, 0.2423], ["S", "4e", 0.25, 0.53, 0.7268]], "relaxed_in": "r²SCAN", "starting_structure": "a guess, made by putting other elements into another crystal's structure, with its cell estimated from like compounds, by learned potentials and a fit to DFT's volumes"}, "ground_state": {"method": "r²SCAN", "program": "dft", "energy_above_hull_meV_per_atom": 41, "magnetic_order": "antiferromagnetic"}, "notes_on_the_results": {"notes": ["HSE06 puts the conduction bottom at zone-boundary point k = (0, 0, 0.5), so the electrons' masses may differ from these.", "The gap of these bands, 1.13 eV, is well under HSE06's, 2.97, but HSE06 can overstate the gaps of such compounds, so either may be the nearer.", "The remaining notes are on the crystal's structure and ground state.", "Without a U, the gap in r²SCAN of a compound with moments on an open d shell can be several times too narrow."], "on_the_method": {"known_error": "We have no test on magnets or on bands as narrow as its electrons' and holes', whose masses depend strongly on the functional, and whose real carriers often hop as small polarons."}}, "run_times": {"this_property": ["r²SCAN single point with band energies, 7 runs (12 atoms, 192 k-points, spin-polarised): from 91 s (bands at 2 k-points) to 4.3 min (bands at 320 k-points) on 16 vCPUs (Intel Xeon), summing to 18 min.", "BoltzTraP2, band interpolation and Boltzmann transport (12 atoms, 16 bands, 526 irreducible k-points): 20 s on 4 vCPUs (Intel Xeon).", "Together these used 4.8 vCPU-hours."]}}